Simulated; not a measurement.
{"subject": "Diffusion of one Cr adatom at a close-packed step of Ni(100)", "series": ["Adatoms at a close-packed step of Ni(100), in which the adatom changes", "Cr adatoms at a close-packed step of metals' fcc (100) faces, in which the substrate's metal changes"], "substrate": "The cell has Ni₈₀ and one adatom, in 10.05 × 11.51 Å at 84°, and is 23.3 Å high. It was cut from the fcc crystal (a = 3.554 Å in RPBE), with close-packed rows along x, and its lowest 40 atoms are held. The slab is the vicinal (9 1 1) face, whose straight steps have no kinks and lie only four or five rows apart. In RPBE the slab's moments of over 0.3 μB are all parallel. The clean slab was relaxed in each semilocal method, also from one random shake, which found nothing lower by over 0.02 eV. No other reconstruction was tried, whatever the real face does.", "method": {"RPBE": "Plane-wave PAW in the DFT code, with a cutoff of 420 eV (the middle of a smooth one), 3 × 3 k-points centred on Γ, Gaussian smearing of 0.15 eV extrapolated to zero, and a dipole correction. Spin is collinear, with a free moment. Each site and saddle is converged to 0.03 eV/Å on DFT's own forces, and each saddle's DFT curvature along its path is negative or nearly zero, unless a doubt says otherwise. Forces had an SCF tolerance of 1e-6 eV an atom, which is looser than the default. Each energy had the default, and the program's search for lower electronic states. In a magnetic slab that search keeps the order of the slab's moments.", "r²SCAN+rVV10": "Converged in the same way at its own lattice constant (-2.5%), with a cutoff of 510 eV. Its points began at RPBE's, and it had no search of its own for other sites or paths.", "search": "The learned potential PET-OMat-S v1.0.0, corrected to this case's 39 RPBE points, proposed the structures. From 18 unlike places it found 4 sites and traced 6 paths between sites, and 1 exchange with one surface atom, of which DFT followed the lowest if it came within about 0.6 eV of the hops. Every energy here is DFT's, but which sites a saddle joins, and the stability of each point in other directions, rest on that corrected potential.", "left_out": "The energies have no zero-point or thermal part, and no spin–orbit coupling. The cell is neutral, and the surface has no defects but those named."}, "known_errors": ["Against 5 measured barriers along steps, r²SCAN+rVV10's median error is 35% (0.27 eV), and against 10 measured Ehrlich–Schwoebel barriers it is 0.15 eV (120% of their mean size), with 0.68 eV the worst. PBEsol's are 39% and 136%, and RPBE's 30% and 98%. Always guessing the median measured value would err by 18% and 0.05 eV (44%), so both miss our marks. It was noticed afterwards that one measured descent probably counts from a trap at the step's brink. Counted so, r²SCAN+rVV10's median error falls to 0.10 eV (85%), which still misses. Real steps have kinks, at which descent can be easier. On flat faces, mostly of metals, r²SCAN+rVV10's barriers have a median error of 26% against 87 measurements, which misses our mark of 20%.", "Against 26 measured adsorption energies of metal atoms, nearly all on metals, r²SCAN+rVV10's median error is 26% (0.53 eV; always guessing the measured median gives 15%), and it binds too strongly in 21. That misses our mark of 10%.", "A harder search from other starts, begun on another potential, was made for 7 random cases of this sort (1 slower one had not ended, and may do worse). It changed none of 27 barriers by over 0.03 eV, and 1 more had a value in only one of the searches. Rearranged structures are only met by chance, and it met one over 0.1 eV below the usual search's lowest in none of those cases.", "In 4 random cases at steps, one more layer with a finer k-mesh and more vacuum changed barriers by a mean of 0.02 eV (4% of their mean size) and at most 0.05 eV, and adsorption energies by a mean of 0.01 eV (1% or less of their mean size) and at most 0.01 eV. It changed one case's Ehrlich–Schwoebel barriers by more, from +0.09 to -0.06 eV by a hop, and from -0.07 to -0.16 by exchange. Wider terraces weren't tried. "], "meanings": "An adsorption energy is from the clean slab and the free atom, and is negative where the atom binds. The terrace's hop runs along the step, between the first and second rows behind the edge's own. A barrier for descending counts from the lowest site at the brink, or from the terrace's if the brink has none. An Ehrlich–Schwoebel barrier is the descent's saddle less that of the terrace's hop. In an exchange the adatom takes the place of an atom of the edge, and pushes it out to the step's foot. Exchange on the terrace and along the foot isn't covered, though on some (100) faces it is the terrace's easier move.", "energies_eV": {"barrier for hopping on the terrace": {"RPBE": 0.432, "r²SCAN+rVV10": 0.39}, "barrier for hopping along the step's foot": {"RPBE": 0.264, "r²SCAN+rVV10": 0.249}, "barrier for descending by a hop": {"RPBE": 0.715, "r²SCAN+rVV10": 0.861}, "Ehrlich–Schwoebel barrier, by a hop": {"RPBE": 0.328, "r²SCAN+rVV10": 0.547}, "barrier for descending by exchange": {"RPBE": 0.723, "r²SCAN+rVV10": 0.944}, "Ehrlich–Schwoebel barrier, by exchange": {"RPBE": 0.336, "r²SCAN+rVV10": 0.63}, "energy at the step's foot, from the terrace": {"RPBE": -0.444, "r²SCAN+rVV10": -0.431}, "adsorption energy at the step's foot": {"RPBE": -3.034, "r²SCAN+rVV10": -3.425}}, "rates_per_second": {"about": "At 25, 100, 250 and 400 °C, for crossing one copy of that saddle from the site that its barrier counts from, by transition-state theory with no tunnelling or recrossing. Every method takes RPBE's prefactors, which treat the adatom alone, on a held slab, as a quantum harmonic oscillator. The prefactors haven't been checked against measurements, and an error of 0.1 eV in a barrier changes a rate 49-fold at 25 °C and 5.6-fold at 400 °C.", "hopping on the terrace": {"prefactor": "3.2e12, 3.1e12, 3.1e12, 3.1e12 (from vibrations of 3.2, 3.3 and 4.6 THz at the site, and 3.1 and 4.9 THz across the saddle)", "RPBE": "1.6e5, 4.6e6, 2.2e8, 1.8e9", "r²SCAN+rVV10": "8.1e5, 1.7e7, 5.5e8, 3.8e9"}, "hopping along the step's foot": {"prefactor": "3.3e12, 3.3e12, 3.3e12, 3.3e12 (from vibrations of 3.1, 4.0 and 4.8 THz at the site, and 3.5 and 5.1 THz across the saddle)", "RPBE": "1.1e8, 9.0e8, 9.4e9, 3.5e10", "r²SCAN+rVV10": "2.0e8, 1.4e9, 1.3e10, 4.5e10"}, "descending by a hop": {"prefactor": "3.8e12, 3.8e12, 3.8e12, 3.8e12 (from vibrations of 3.2, 3.2 and 4.6 THz at the site, and 2.7 and 4.7 THz across the saddle)", "RPBE": "3.1e0, 8.4e2, 4.9e5, 1.7e7", "r²SCAN+rVV10": "1.1e-2, 8.9e0, 1.9e4, 1.4e6"}, "descending by exchange": {"prefactor": "3.2e12, 3.1e12, 3.1e12, 3.1e12 (assumed to be that for hopping on the terrace, so these rates may be tenfold off or more)", "RPBE": "1.9e0, 5.4e2, 3.4e5, 1.2e7", "r²SCAN+rVV10": "3.5e-4, 5.6e-1, 2.5e3, 2.7e5"}}, "sites_and_saddles_in_RPBE": {"terrace site": {"nearest_neighbours_A": "1 Ni at 2.48, 3 Ni at 2.49", "distance_beyond_the_edge's_row_A": -3.71, "height_over_the_edge's_row_A": 1.79, "most_displaced_atom_of_the_slab": "Ni, by 0.04 Å", "adatom's_Bader_charge_e": 0.55, "adatom's_Hirshfeld_moment_muB_along_the_top_layer's": -4.01, "change_in_the_work_function_eV": -0.5, "atoms_around_the_adatom_A": "Cr 0.00 0.00 0.00; Ni -1.27 1.51 -1.51; Ni -1.27 -1.00 -1.89; Ni 1.28 1.50 -1.51; Ni 1.28 -1.00 -1.88; Ni 0.01 0.51 -3.41"}, "saddle on the terrace": {"energy_over_the_terrace_site_eV": 0.432, "nearest_neighbours_A": "2 Ni at 2.38", "distance_beyond_the_edge's_row_A": -3.71, "height_over_the_edge's_row_A": 1.98, "most_displaced_atom_of_the_slab": "Ni, by 0.08 Å", "adatom's_Bader_charge_e": 0.52, "adatom's_Hirshfeld_moment_muB_along_the_top_layer's": -4.32, "change_in_the_work_function_eV": -0.59, "adatom's_rough_share_of_the_motion_along_the_path": 0.97, "atoms_around_the_adatom_A": "Cr 0.00 0.00 0.00; Ni 0.00 -0.99 -2.16; Ni 0.00 1.59 -1.77; Ni 2.48 1.51 -1.69; Ni -2.48 -0.95 -2.06; Ni 2.48 -0.95 -2.06; Ni -2.49 1.51 -1.69; Ni 1.27 0.55 -3.62; Ni -1.27 0.55 -3.62"}, "site at the brink": {"energy_over_the_terrace_site_eV": 0.044, "nearest_neighbours_A": "2 Ni at 2.48, 2 Ni at 2.51", "distance_beyond_the_edge's_row_A": -1.24, "height_over_the_edge's_row_A": 1.78, "most_displaced_atom_of_the_slab": "Ni, by 0.04 Å", "adatom's_Bader_charge_e": 0.52, "adatom's_Hirshfeld_moment_muB_along_the_top_layer's": -4.05, "change_in_the_work_function_eV": -0.52, "atoms_around_the_adatom_A": "Cr 0.00 0.00 0.00; Ni 1.28 -0.97 -1.89; Ni -1.28 -0.97 -1.89; Ni -1.27 1.52 -1.55; Ni 1.27 1.52 -1.55; Ni 0.00 0.56 -3.41"}, "saddle of the descent by a hop": {"energy_over_the_terrace_site_eV": 0.76, "nearest_neighbours_A": "2 Ni at 2.42", "distance_beyond_the_edge's_row_A": 0.71, "height_over_the_edge's_row_A": 1.92, "most_displaced_atom_of_the_slab": "Ni, by 0.03 Å", "adatom's_Bader_charge_e": 0.45, "adatom's_Hirshfeld_moment_muB_along_the_top_layer's": -4.53, "change_in_the_work_function_eV": -0.68, "adatom's_rough_share_of_the_motion_along_the_path": 0.99, "atoms_around_the_adatom_A": "Cr 0.00 0.00 0.00; Ni 1.28 -0.40 -2.01; Ni -1.28 -0.40 -2.01; Ni 0.00 1.18 -3.38; Ni 1.26 -2.84 -2.35; Ni -1.26 -2.84 -2.35; Ni 0.00 -1.36 -3.88"}, "saddle of the descent by exchange": {"energy_over_the_terrace_site_eV": 0.767, "nearest_neighbours_A": "1 Ni at 2.27, 1 Ni at 2.31, 1 Ni at 2.50, 1 Ni at 2.70", "distance_beyond_the_edge's_row_A": -0.92, "height_over_the_edge's_row_A": 1.32, "most_displaced_atom_of_the_slab": "Ni, by 1.03 Å, with its neighbours 1 Cr at 2.31, 2 Ni at 2.34, 1 Ni at 2.57 Å", "adatom's_Bader_charge_e": 0.58, "adatom's_Hirshfeld_moment_muB_along_the_top_layer's": -3.69, "change_in_the_work_function_eV": -0.27, "adatom's_rough_share_of_the_motion_along_the_path": 0.44, "atoms_around_the_adatom_A": "Cr 0.00 0.00 0.00; Ni -0.64 -1.53 -1.55; Ni -0.58 2.08 -0.80; Ni 1.89 1.20 -1.11; Ni 1.88 -1.30 -1.45; Ni 0.63 0.18 -2.94; Ni -2.97 1.17 -1.11; Ni -1.82 0.18 -2.96; Ni -3.10 -1.32 -1.49; Ni 0.70 2.70 -2.65; Ni 0.67 -2.33 -3.40"}, "site at the step's foot": {"energy_over_the_terrace_site_eV": -0.444, "nearest_neighbours_A": "2 Ni at 2.49, 1 Ni at 2.53, 1 Ni at 2.55, 1 Ni at 2.56", "distance_beyond_the_edge's_row_A": 2.53, "height_over_the_edge's_row_A": 0.12, "most_displaced_atom_of_the_slab": "Ni, by 0.04 Å", "adatom's_Bader_charge_e": 0.61, "adatom's_Hirshfeld_moment_muB_along_the_top_layer's": -3.87, "change_in_the_work_function_eV": -0.26, "atoms_around_the_adatom_A": "Cr 0.00 0.00 0.00; Ni 1.28 -0.92 -1.93; Ni -1.29 -0.92 -1.92; Ni -0.01 -2.48 -0.50; Ni 1.25 1.57 -1.57; Ni -1.27 1.57 -1.57; Ni -0.01 0.58 -3.49; Ni 2.49 -2.47 -0.49; Ni -2.51 -2.46 -0.49"}, "saddle along the step's foot": {"energy_over_the_terrace_site_eV": -0.179, "nearest_neighbours_A": "1 Ni at 2.37, 1 Ni at 2.52, 1 Ni at 2.64, 1 Ni at 2.65", "distance_beyond_the_edge's_row_A": 2.35, "height_over_the_edge's_row_A": 0.36, "most_displaced_atom_of_the_slab": "Ni, by 0.15 Å", "adatom's_Bader_charge_e": 0.59, "adatom's_Hirshfeld_moment_muB_along_the_top_layer's": -4.08, "change_in_the_work_function_eV": -0.3, "adatom's_rough_share_of_the_motion_along_the_path": 0.95, "atoms_around_the_adatom_A": "Cr 0.00 0.00 0.00; Ni 0.00 -0.75 -2.25; Ni 0.00 1.77 -1.80; Ni 1.23 -2.23 -0.69; Ni -1.24 -2.23 -0.69; Ni 2.51 -0.68 -2.08; Ni -2.51 -0.68 -2.08; Ni 2.49 1.77 -1.78; Ni -2.50 1.77 -1.78; Ni 1.27 0.79 -3.71; Ni -1.27 0.79 -3.71; Ni 0.00 -3.24 -2.58"}}, "clean_surface": {"work_function_eV": {"RPBE": 4.63, "r²SCAN+rVV10": 4.88}, "largest_Hirshfeld_moment_of_an_atom_muB": {"RPBE": 0.78, "r²SCAN+rVV10": 0.92}}, "free_atom": {"moment_muB": {"RPBE": 6.0, "r²SCAN+rVV10": 6.0}}, "run_times": ["r²SCAN+rVV10 relaxation of a bulk metal in the DFT code (1 atoms): 9 s on 8 vCPUs (AMD EPYC).", "r²SCAN+rVV10 relaxation of a clean slab (80 atoms): 1,338 s on 16 vCPUs (Intel Xeon).", "RPBE relaxation of a bulk metal in the DFT code (1 atoms): 8 s on 8 vCPUs (AMD EPYC).", "RPBE relaxation of a clean slab, 2 runs (80 atoms): 109 to 387 s each on 16 vCPUs (Intel Xeon 6975P-C).", "search for sites and paths on the learned potential PET-OMat-S v1.0.0 (81 atoms): 198 s on 8 vCPUs (AMD EPYC).", "RPBE single points that steer the search in the DFT code, 8 runs (81 atoms): 15 to 27 s each on one H100.", "search for sites and paths on the learned potential PET-OMat-S v1.0.0, corrected to the DFT points so far, 3 runs (81 atoms): 95 to 230 s each on 8 vCPUs (Intel Xeon).", "RPBE points that settle a minimum, and its search for lower states, in the DFT code, 3 runs (81 atoms): 38 to 51 s each on one H100.", "RPBE points that settle a saddle, and its search for lower states, in the DFT code, 4 runs (81 atoms): 40 to 99 s each on one H100.", "RPBE single point of a clean slab, with the search for lower states, in the DFT code (80 atoms): 491 s on 16 vCPUs (AMD EPYC 9755).", "RPBE states of a free atom in the DFT code (1 atoms): 10 s on 8 vCPUs (AMD EPYC).", "RPBE single points for the adatom's vibrations in the DFT code, 6 runs (81 atoms): 31 to 44 s each on one H100.", "r²SCAN+rVV10 single point of a clean slab, with the search for lower states, in the DFT code (80 atoms): 1,713 s on 16 vCPUs (Intel Xeon).", "r²SCAN+rVV10 states of a free atom in the DFT code (1 atoms): 31 s on 8 vCPUs (AMD EPYC).", "r²SCAN+rVV10 points that settle a minimum, and its search for lower states, in the DFT code, 3 runs (81 atoms): 62 to 86 s each on one H100.", "r²SCAN+rVV10 points that settle a saddle, and its search for lower states, in the DFT code, 4 runs (81 atoms): 81 to 96 s each on one H100."]}